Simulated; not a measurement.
{"formula": "C7H7N3O2", "space_group": "Pc", "property": "effective masses", "method": {"name": "r²SCAN+rVV10 without spin–orbit coupling or phonons, as the bare bands' conductivity masses, averaged over each edge's carriers at 300 K", "program": "The DFT code and BoltzTraP2 26.3.1"}, "notes": ["A carrier's mass is the harmonic mean over directions.", "The distance to the next band is the least at one k-point, among the states within 0.1 eV of the edge.", "Values are capped at 50 mₑ. A heavier mass is only rough, and the interpolation's noise can make it far too light.", "Coordinates of k are in the reciprocal axes of the conventional cell."], "caution": "Some of these results are doubtful; see the notes after them.", "values": {"electron_mass_mₑ": 2.9, "electron_masses_by_direction_mₑ": {"at 6° from c": 1.2, "at 6° from the normal to the bc plane": 7.5, "along b": 9.5}, "electron_density_of_states_mass_mₑ": 4.6, "effective_density_of_conduction_states_at_300_K_per_cm3": 2.5e+20, "conduction_bottom_at": "zone-boundary point k = (0.5, 0, 0)", "distance_to_the_next_conduction_band_eV": 0.06, "hole_mass_mₑ": 11, "hole_masses_by_direction_mₑ": {"at 15° from c": 6.1, "at 15° from the normal to the bc plane": 11, "along b": "over 50"}, "hole_density_of_states_mass_mₑ": 12, "effective_density_of_valence_states_at_300_K_per_cm3": 1.1e+21, "valence_top_at": "zone-boundary point k = (0.5, 0.5, 0)", "distance_to_the_next_valence_band_eV": 0.0}, "structure": {"cell": {"a": 3.653, "b": 6.288, "c": 15.122, "beta": 97.52}, "sites": [["C", "2a", 0, -0.0072, 0], ["C", "2a", 0.035, 0.2045, 0.8395], ["C", "2a", 0.1261, 0.1157, 0.431], ["C", "2a", 0.1433, 0.0084, 0.3508], ["C", "2a", 0.7716, 0.3109, 0.0669], ["C", "2a", 0.8925, 0.2076, 0.9912], ["C", "2a", 0.9072, 0.3104, 0.9089], ["H", "2a", 0.0464, 0.2822, 0.7761], ["H", "2a", 0.2185, 0.2787, 0.4389], ["H", "2a", 0.4772, 0.2612, 0.6348], ["H", "2a", 0.5189, 0.506, 0.6884], ["H", "2a", 0.7532, 0.2145, 0.1262], ["H", "2a", 0.8126, 0.4731, 0.9001], ["H", "2a", 0.9828, 0.0875, 0.5627], ["O", "2a", 0.3248, 0.0175, 0.2108], ["O", "2a", 0.3407, 0.3116, 0.2864], ["N", "2a", 0.277, 0.1179, 0.2789], ["N", "2a", 0.593, 0.4069, 0.6402], ["N", "2a", 0.6876, 0.4887, 0.5657]], "relaxed_in": "r²SCAN+rVV10", "starting_structure": "a measured one from the Crystallography Open Database"}, "ground_state": {"method": "r²SCAN+rVV10", "program": "dft", "energy_above_hull_meV_per_atom": 419, "magnetic_order": "none"}, "notes_on_the_results": {"notes": ["The valence band comes within 0.02 eV of its top at the zone-boundary point k = (0.5, 0, 0) too.", "Holes, whose edge lies at the zone-boundary point k = (0.5, 0.5, 0): 6.07 mₑ at 15° from c, 10.7 at 15° from the normal to the bc plane and 110 along b, with a harmonic mean of 11.2. Their band comes within 0.02 eV of that edge at the zone-boundary point k = (0.5, 0, 0), where the gap counts as direct. Their density-of-states mass, with all bands and valleys, is 12.3 mₑ. At the edge's own wavevector, the next band lies 0.07 eV lower. Among the states within 0.1 eV of the edge, that vertical distance falls to zero.", "The remaining notes are on the crystal's structure and ground state.", "Its volume ends 5% smaller than in the measured structure from which it began. The calculation leaves out thermal and zero-point expansion.", "In our tests on crystals of molecules, so narrow a gap in r²SCAN+rVV10 was typically 25 to 40% narrower than HSE06's, which may itself be too narrow."], "on_the_method": {"known_error": "We have no test on crystals of molecules or on bands as narrow as its holes', whose masses depend strongly on the functional, and whose real carriers often hop as small polarons."}}, "run_times": {"this_property": ["r²SCAN+rVV10 single point with band energies, 6 runs (38 atoms, 30 k-points): from 13 s (bands at 103 k-points) to 39 s (bands at 231 k-points) on 16 vCPUs (AMD EPYC), summing to 2.7 min.", "BoltzTraP2, band interpolation and Boltzmann transport (38 atoms, 4 bands, 581 irreducible k-points): 19 s on 4 vCPUs (Intel Xeon).", "Together these used 45 vCPU-minutes."]}}